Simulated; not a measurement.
{"compound": "Co(C8H12)(C9H7)", "formula": "C17H19Co", "g_per_mol": 282.3, "ligands_with_charges_guessed_from_their_bond_lengths": {"C8H12": "CC1=C(C)C(C)=C1C, bound by 4 C", "C9H7": "c1cc[c-]2cccc2c1, bound by 5 C"}, "crystal": "The start is a measured structure (at 110 K, Mutseneck et al., 2004, doi:10.1021/om0495832; COD 4061163). As it's used here, it's in P2_1 and is made of molecules, with 2 C17H19Co in a primitive cell.", "method": "Plane-wave PAW DFT in VASP 6.6.1, at 520 eV, without spin–orbit coupling. rev-vdW-DF2 relaxed the crystal, with its cell and in its starting symmetry unless a mode at Γ proved clearly unstable, and the free molecule. r²SCAN-D4, r²SCAN+rVV10 and, in all but the dearest crystals, PBE0-D4 are single points on those structures. The compound is taken to stay this crystal and to evaporate whole: melting, other crystal forms, the loss of a ligand and decomposition weren't calculated, so a value doesn't show that it can be sublimed. Each molecule is in a cube that keeps it over 9 Å from its images, with a dipole correction. The crystal's k-mesh is 3×2×2 for its energies, in a primitive cell of 7.0×7.8×12.4 Å. PBE0's exact exchange is cut off at 7 Å in both phases. No larger or smaller molecule was tried in the vapour. Every method shares rev-vdW-DF2's harmonic vibrations. The crystal has no thermal expansion or disorder, which overstates the entropy of sublimation and the pressure. The gas is ideal, with one conformer and any mirror image. Above its melting point the real pressure is the liquid's, which is lower. The vibrations come from finite differences, of 0.007 Å in the gas and 0.015 Å in the crystal, in a cell of 148 atoms at one k-point, with Phonopy and no dipole–dipole correction. Imaginary modes count as real, and none as under 8 cm⁻¹. By our own approximation, each group that can turn has a weak further spring, so that its entropy tends to a free rotor's and doesn't grow without limit.", "known_errors": ["In a check against measurements, rev-vdW-DF2 met our marks for enthalpies and temperatures, but missed our mark for changes between like compounds. They're mostly halides, carbonyls, cyclopentadienyls and β-diketonates, with no amide or alkoxide. Some vibrations, single points and gases' shapes were redone after its first scores.", "On 69 measured crystals the enthalpy's mean error was 13% in rev-vdW-DF2, 13% in r²SCAN-D4, 19% in r²SCAN+rVV10 and 11% in PBE0-D4, with biases of +8%, +3%, +17% and +3%. Part of that is the measurements', as two of one compound differ by 13% on average, in the 39 that have several. In rev-vdW-DF2 the change between 92 like pairs was off by 14 kJ/mol (81% of its mean size), with the right sign in 40 of the 53 changes of 10 kJ/mol or more.", "On 29, the kelvins at which a measured pressure is reached were off by 8%, 12%, 8% and 12%, in that order of methods, and the pressures by a mean 1.0, 1.6, 1.0 and 1.7 powers of ten. For the 16 metal-organics, hypothetical packings included, log10 of the calculated pressure over the measured one averaged +1.2, +1.9, +0.1 and +2.4, and 9 M(acac)3's entropies of sublimation were 12 to 20% too high, which r²SCAN+rVV10's high enthalpies offset.", "Hypothetical packings were off by 24% in 25 enthalpies and 15% in 6 temperatures, in rev-vdW-DF2. The worst temperature, ZrBr4's, was off by -44%.", "A second DFT program, our DFT code, repeated 44 early crystals' static energies on the same structures. It differed by a mean 1.5% in r²SCAN+rVV10, but was always lower in rev-vdW-DF2: by 4 to 7% for compounds with carbon, and by up to 18% for halides.", "In small crystals, 680 eV (six tested) or finer grids (five) moved the static energies by 0.6% at most. Another 3 Å on the least vacuum and the mesh's least repeat (eleven) moved them by up to 0.3%, or 2% in SbI3. A larger cell for the vibrations moved six crystals' entropies by up to 1.6%, and their lowest optical modes by up to 7%, but in 39 whose first cell had forces of over 0.04 eV/Å it moved the entropy by up to 6%, and in 17 of those a low mode by 10 to 58%. ", "For a random 30 early molecules of over 35 atoms, a longer search of the gas's shapes, from another seed, gained at most 0.6 kJ/mol (0.3% of the static energy). "], "spin": {"net_unpaired_electrons": "0", "about": "The lowest that was found in r²SCAN, for the molecule in its starting shape. It's held in both phases, with the crystal's molecules parallel.", "others_in_kJ_per_mol_above_it": {"2": 176, "4": 406}}, "sublimation": [{"change": "Co(C8H12)(C9H7), crystal → Co(C8H12)(C9H7), gas", "static_energy_kJ_per_mol": {"rev-vdW-DF2": 104.3, "r²SCAN-D4": 96.1, "r²SCAN+rVV10": 110.3, "PBE0-D4": 94.7, "range": "15.6 kJ/mol, 15% of their mean size"}, "enthalpy_at_298_K_kJ_per_mol": {"rev-vdW-DF2": 98.5, "r²SCAN-D4": 90.3, "r²SCAN+rVV10": 104.5, "PBE0-D4": 88.9, "range": "15.6 kJ/mol, 16% of their mean size"}, "entropy_at_298_K_and_1_bar_J_per_mol_K": 223, "zero_point_change_kJ_per_mol": -4.0}], "vapour_pressure_over_the_crystal": {"°C": [25, 75, 125], "log10_Pa": {"r²SCAN-D4": [0.8, 3.1, 4.8], "r²SCAN+rVV10": [-1.6, 1.0, 2.9], "PBE0-D4": [1.1, 3.3, 5.0]}, "K_at_which_it_is_133_Pa_(1_Torr)": {"rev-vdW-DF2": 354, "r²SCAN-D4": 324, "r²SCAN+rVV10": 376, "PBE0-D4": 319, "range": "57 K, 17% of their mean size"}}, "parts_of_the_first_static_energy_kJ_per_mol": {"parting_the_rigid_molecules_in_rev-vdW-DF2": 108.0, "their_relaxing_in_the_gas_in_rev-vdW-DF2": -3.7, "the_D4_term_of_r²SCAN-D4": 65.0, "the_D4_term_of_PBE0-D4": 105.4}, "in_rev-vdW-DF2": {"mean_bonds_Å": {"measured": {"Co–C": 2.034}, "relaxed_crystal": {"Co–C": 2.022}, "gas": {"Co–C": 2.023}}, "crystal": {"density_g_per_cm3": 1.405, "short_contacts_between_molecules_Å": {"C···H": 2.67, "H···H": 2.35, "C···C": 3.65}, "lowest_optical_modes_at_Γ_cm-1": "36 41 48 52 52 56 59 73 82 93 101 108", "space_group": "P2_1", "hall_symbol": "P 2yb", "cell_Å_and_degrees": [7.039, 7.822, 12.392, 90.0, 102.1, 90.0], "fractional_sites": "Co 0.4351 0.5453 0.2145; C 0.7379 0.5471 0.5135; C 0.8551 0.6556 0.4614; C 0.5409 0.5314 0.4731; C 0.7764 0.7465 0.3672; C 0.2385 0.4909 0.9704; C 0.1896 0.2178 0.1971; C 0.7464 0.5040 0.0704; C 0.7001 0.2374 0.2974; C 0.2540 0.7466 0.2234; C 0.2571 0.6328 0.3141; C 0.4479 0.8060 0.2256; C 0.4534 0.6256 0.3773; C 0.5733 0.7339 0.3222; C 0.3704 0.4273 0.0721; C 0.3508 0.3138 0.1643; C 0.5810 0.4349 0.1142; C 0.5613 0.3206 0.2055; H 0.8063 0.4738 0.5865; H 0.0107 0.6652 0.4966; H 0.4522 0.4473 0.5130; H 0.8682 0.8283 0.3278; H 0.2185 0.3949 0.9033; H 0.2982 0.6076 0.9400; H 0.0938 0.5217 0.9857; H 0.1739 0.0885 0.1607; H 0.0500 0.2848 0.1704; H 0.2169 0.2023 0.2874; H 0.8045 0.4067 0.0209; H 0.8670 0.5443 0.1377; H 0.7005 0.6150 0.0166; H 0.7738 0.1275 0.2675; H 0.6246 0.1898 0.3609; H 0.8139 0.3276 0.3374; H 0.1258 0.7787 0.1605; H 0.1334 0.5635 0.3325; H 0.4909 0.8944 0.1671"}, "gas": {"Co(C8H12)(C9H7)": {"search": "The learned potential OrbMol-v2 relaxed 32 shaken starts, with any groups turned, and no other isomer tried. DFT relaxed the shape that it has in the crystal's start, and the potential's lowest. They ended within 0.3 kJ/mol. One ring was then turned halfway to its next atom and it was relaxed again, which gained under 0.3 kJ/mol, if anything.", "ligand_atoms_at_bonding_distance": "Co has 9 C", "dipole_D": 1.85, "symmetry_within_0.3_Å": {"symmetry_number": 1}, "lowest_modes_cm-1": "8 76 96 125 150 154 160 173 177 179 182 183", "structure_Å": "Co 0.459 -0.207 -0.130; C -1.879 1.878 2.213; C -2.419 0.571 2.398; C -0.568 2.063 1.837; C -1.649 -0.555 2.208; C 1.053 -2.559 -2.070; C 2.197 0.784 -2.509; C -2.196 -1.339 -1.277; C -1.055 1.995 -1.713; C 1.942 -0.620 1.200; C 1.635 0.780 1.222; C 0.755 -1.358 1.528; C 0.265 0.928 1.641; C -0.286 -0.407 1.831; C 0.471 -1.216 -1.813; C 0.945 0.169 -1.996; C -0.865 -0.717 -1.499; C -0.392 0.666 -1.683; H -2.523 2.744 2.378; H -3.464 0.468 2.699; H -0.161 3.069 1.703; H -2.069 -1.553 2.358; H 0.937 -2.848 -3.130; H 0.558 -3.330 -1.458; H 2.129 -2.579 -1.836; H 2.198 0.825 -3.614; H 3.082 0.207 -2.197; H 2.315 1.814 -2.138; H -2.095 -2.354 -0.861; H -2.764 -1.419 -2.222; H -2.800 -0.744 -0.572; H -1.820 2.076 -0.924; H -1.552 2.173 -2.684; H -0.324 2.805 -1.558; H 2.909 -1.054 0.954; H 2.326 1.592 1.002; H 0.667 -2.441 1.585"}}}, "doubts": ["Some of these results are doubtful; see the notes after them."], "notes_on_the_results": {"doubts": ["Free Co(C8H12)(C9H7) has 1 mode under 15 cm⁻¹ in size. Unless it's only a group's turning, such a mode swings too far in the harmonic model, and each may overstate the pressure two to four times."]}, "run_times": ["r²SCAN single point on a molecule, to choose its spin, in VASP, 3 runs (37 atoms): 60 to 685 s each on 16 vCPUs (AMD EPYC).", "rev-vdW-DF2 relaxation of a crystal and its cell in VASP (74 atoms): 608 s on 16 vCPUs (AMD EPYC).", "rev-vdW-DF2 force constants of a crystal by finite differences in VASP, 2 runs (148 atoms): 4,573 to 5,650 s each on 16 vCPUs (AMD EPYC, Intel Xeon).", "phonons and free energies from the force constants, in Phonopy (74 atoms): 5 s on 4 vCPUs (AMD EPYC).", "single points on a crystal, up to r²SCAN+rVV10, in VASP (74 atoms): 242 s on 16 vCPUs (AMD EPYC).", "single points on a crystal, up to PBE0, in VASP (74 atoms): 3,501 s on 16 vCPUs (AMD EPYC).", "rev-vdW-DF2 single point on a molecule in its crystal's shape, in VASP (37 atoms): 108 s on 16 vCPUs (AMD EPYC).", "a search of a molecule's shapes, with the learned potential OrbMol-v2 (37 atoms): 90 s on 8 vCPUs (Intel Xeon).", "rev-vdW-DF2 relaxation of a molecule in VASP, 3 runs (37 atoms): 1,097 to 1,156 s each on 16 vCPUs (Intel Xeon).", "rev-vdW-DF2 force constants of a molecule by finite differences in VASP, 5 runs (37 atoms): 1,640 to 5,258 s each on 16 vCPUs (AMD EPYC, Intel Xeon).", "single points on a molecule, up to r²SCAN+rVV10, in VASP (37 atoms): 267 s on 16 vCPUs (AMD EPYC).", "single points on a molecule, up to PBE0, in VASP (37 atoms): 220 s on 16 vCPUs (AMD EPYC)."]}